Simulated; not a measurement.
{"formula": "Sr3TiO5", "space_group": "I4/mcm", "property": "surface energy and band edges", "of": {"face": "(1 1 0)", "terminations": ["Sr2O2, with Sr at 0.69 Å beneath it as cut", "Sr, with 2 O at 0.33 Å beneath it as cut"]}, "method": {"name": "r²SCAN on a slab", "program": "dft"}, "notes": ["The cut breaks 28.7 Sr–O (2.45 to 2.87 Å) bonds per nm², for the two new faces together.", "The slab's two sides differ, so its energy and stress are their means, and any pair of numbers is in the order of the terminations.", "The slab is bare and stoichiometric. A learned potential (PET-OMat) chose its cut and starting positions, from which r²SCAN relaxed it, with its middle held.", "The remaining notes are on the crystal's structure and ground state.", "In a wide-gap oxide of Ti, V, Nb, Ta, Mo or W, the gap in r²SCAN is typically 0 to 15% below the measured edge of absorption, by our tests."], "caution": "Some of these results are doubtful; see the notes after them.", "structure": {"cell": {"a": 6.897, "c": 11.448}, "sites": [["Sr", "4a", 0, 0, 0.25], ["Sr", "8h", 0.1791, 0.6791, 0], ["Ti", "4b", 0, 0.5, 0.25], ["O", "4c", 0, 0, 0], ["O", "16l", 0.1453, 0.6453, 0.3474]], "relaxed_in": "r²SCAN", "starting_structure": "a calculated one from the Alexandria database", "slab": {"atoms": 90, "thickness_A": 24.4, "surface_cell": {"a": 7.52, "b": 7.52, "gamma": 99.1}}}, "values": {"mean_surface_energy_J_per_m2": null, "ionisation_energy_eV": null, "electron_affinity_eV": null}, "ground_state": {"method": "r²SCAN", "program": "dft", "energy_above_hull_meV_per_atom": 64, "magnetic_order": "none"}, "notes_on_the_results": {"notes": ["More than 3.5 Å below the face, neighbouring atoms move 0.5 Å against each other as the slab relaxes, so it may no longer be a piece of this crystal. So its figures are unreliable, and none is given as a value."], "on_the_method": {"known_error": "None applies, since it gives no value."}}, "run_times": {"this_property": ["The learned potential PET-OMat, first guess at the structure, which DFT may not use (18 atoms): 18 s on 4 vCPUs (Intel Xeon).", "The learned potential PET-OMat, screening and relaxations of candidate slabs, 4 runs (at most 128 atoms): from 3.2 min (1 face) to 12 min (12 faces) on 16 vCPUs (AMD EPYC), summing to 25 min.", "r²SCAN relaxation in a fixed cell (90 atoms, 4 k-points, cell with vacuum, 7 steps): 5 s on one H100 GPU.", "r²SCAN relaxation in a fixed cell, 8 runs (cell with vacuum): from 18 s (54 atoms, 6 k-points, 7 steps) to 4.3 min (144 atoms, 4 k-points, 10 steps) on 16 vCPUs, summing to 12 min.", "r²SCAN single point, 4 runs: from 15 s (18 atoms, 45 k-points) to 3.9 min (90 atoms, 6 k-points, cell with vacuum) on 4 vCPUs (Intel Xeon), summing to 5.2 min.", "r²SCAN single point, 11 runs (cell with vacuum): from 11 s (90 atoms, 2 k-points) to 2.2 min (144 atoms, 6 k-points) on 16 vCPUs, summing to 7.7 min.", "r²SCAN single point with band energies, 4 runs (cell with vacuum): from 72 s (90 atoms, 9 k-points, bands at 13 k-points) to 3.6 min (144 atoms, 6 k-points, bands at 14 k-points) on 16 vCPUs, summing to 9.4 min.", "r²SCAN single point with band energies (18 atoms, 3×3×3 k-mesh, bands at 1 k-point): 9 s on 4 vCPUs (Intel Xeon).", "HSE06 single point with band energies (18 atoms, 3×3×3 k-mesh, bands at 2 k-points): 12 s on 16 vCPUs (AMD EPYC).", "HSE06 single point, 2 runs (cell with vacuum): 94 s (54 atoms, 4 k-points) and 99 s (90 atoms, 2 k-points) on 16 vCPUs (Intel Xeon).", "Together these used 16 vCPU-hours and 5 s of an H100.", "These runs were for 5 cuts of its faces together."]}}